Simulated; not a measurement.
{"formula": "Sr2ScSbO6", "space_group": "P2_1/c", "property": "point defect", "of": {"defect": "W on Sb's site"}, "method": {"name": "r²SCAN supercell at one k-point, searched from several starting structures in PBEsol, relaxed in VASP, given its energies by single points in our DFT code, corrected for its size, and set against HSE06's band edges", "program": "VASP 6.6.1 for the supercells' structures, with our DFT code for their energies, our DFT code for the band edges and the permittivity, and pydefect 0.10.1 for the correction", "known_error": "Twenty donors' levels were 0.15 eV from measured ones on average, but the seven deeper than 0.1 eV were 0.4 off and the worst 1.4; formation energies were 0.5 eV off for Schottky and Frenkel pairs, nearly all in halides, and a like calculation of neutral oxygen vacancies was 0.8 eV off. All those tests but the oxygen vacancies' had VASP's energies for the supercells, and not our DFT code's. The cells weren't relaxed again in our DFT code, which would usually change the energies only slightly. A capture's relaxation and emission peak are more sensitive to that."}, "notes": ["Charges from +1 to −3 were calculated, in a supercell of 80 atoms whose images lie 11.4 Å apart. There, at one mean-value k-point, away from Γ, VASP relaxed 20 defect structures with PBEsol, and then, with r²SCAN, the best at each charge that the defect held. A relaxation stops, often at its first step in the second functional, once it is predicted to gain under 4 meV more in the first or 8 meV in the second, and that gain is counted. One that runs out of steps may have up to 50 meV left. The size correction (after Kumagai and Oba) uses a static permittivity of 18 to 21 by axis.", "Where W has a partly filled d or f shell, its levels are less sure, since r²SCAN misplaces such a shell.", "Each charge's spin was chosen at a k-point that splits degenerate levels, and in PBEsol unless another came close there, so a higher one may be the true one. Only the nearest neighbours are listed, so longer bonds may be left out. HSE06 often makes so wide a gap too narrow, by a few tenths of an eV or, in the widest, by over 2 eV, so levels may lie further from one edge or both than is given, and one just inside the true gap may be missed. The edges' error also passes into the formation energies of charged states, and of those with a shallow or localised carrier.", "Spin–orbit coupling is left out, though it is strong in the 5d shell of W, so any level or spin that involves that shell is less sure.", "The remaining notes are on the crystal's structure and ground state.", "The gap in r²SCAN is typically 20 to 30% too narrow, by our tests."], "caution": "Some of these results are doubtful; see the notes after them.", "values": {"host_band_gap_eV": 5.71, "stable_charges": [1, 0, -1], "further_charges_may_be_stable": true, "transition_levels": [{"charges": "+1/0", "above_valence_band_eV": 4.13, "below_conduction_band_eV": 1.58}, {"charges": "0/-1", "above_valence_band_eV": 4.59, "below_conduction_band_eV": 1.12}], "formation_energy_with_fermi_level_at_valence_band_top_eV": {"+1": -3.67, "0": 0.46, "-1": 5.04}, "formation_energy_with_fermi_level_in_mid_gap_eV": -0.82, "growth_for_these_energies": {"favours_the_defect": "most", "chemical_potentials_from_elements_at_0_K_eV": {"W": -2.19, "Sb": 0.0}, "in_equilibrium_with": ["elemental Sb", "solid SrSc₂O₄ from the Materials Project", "solid Sr₃WO₆ from the Materials Project", "solid Sr₇W₄O₁₉ from the Materials Project"]}, "unpaired_electrons": {"+1": 0, "0": 1, "-1": 2}, "capture_of_a_carrier": {"charge_before": 0, "captures": "hole", "zero_phonon_line_eV": 4.13, "relaxation_energy_eV": 1.03, "mean_phonon_energy_meV": 88, "huang_rhys_factor": null, "classical_barrier_to_nonradiative_capture_eV": null, "emission_peak_if_radiative_eV": 3.1, "emission_width_at_300_K_eV": 0.73}}, "structure": {"cell": {"a": 5.7, "b": 5.689, "c": 9.848, "beta": 125.3}, "sites": [["Sr", "4e", 0.254, 0.0167, 0.7503], ["Sc", "2a", 0, 0, 0], ["Sb", "2d", 0.5, 0, 0.5], ["O", "4e", 0.2001, 0.0074, 0.2568], ["O", "4e", 0.2641, 0.7212, 0.0296], ["O", "4e", 0.3098, 0.2333, 0.0297]], "relaxed_in": "r²SCAN", "starting_structure": "a calculated one from the Materials Project"}, "ground_state": {"method": "r²SCAN", "program": "our DFT code", "energy_above_hull_meV_per_atom": 0, "magnetic_order": "none"}, "notes_on_the_results": {"notes": ["Aligned by the mean electrostatic potential, HSE06's valence-band top lies 0.79 eV below r²SCAN's, and its conduction-band bottom 0.44 eV above r²SCAN's, whose gap is 4.47 eV with the supercell's settings. These values leave out spin–orbit coupling, which hardly changes the ground state's gap. Unless it is said below, a deep level stays put while those edges move, so its depth changes by that edge's shift.", "The formation energies and levels are from single points in our DFT code with r²SCAN, at the same k-point, on the structures that VASP relaxed: the perfect cell's and the defect's at charges of +1, 0, −1, −2 and −3. The elements' energies are our DFT code's too, as the chemical potentials are. The structures, the spins, the orbitals that decide which states count and the relaxation that follows a capture are VASP's. So are r²SCAN's own gap and band edges above, and the energy by which the perfect crystal traps a carrier, which therefore compares only roughly with the energies here.", "At a charge of +1, it has 6 O at 1.93 Å, where Sb had 6 O at 1.98 Å. At a charge of 0, with one unpaired electron and 78% of the atoms' spin on one W, it has 6 O at 1.93 to 2.00 Å, where Sb had 6 O at 1.98 Å. At a charge of −1, with two unpaired electrons and 82% of the atoms' spin on one W, it has 6 O at 2.01 to 2.05 Å, where Sb had 6 O at 1.98 Å. At a charge of −3, with two unpaired electrons and 82% of the atoms' spin on one W, it has 6 O at 2.00 to 2.06 Å, where Sb had 6 O at 1.98 Å.", "At a charge of 0 the defect can capture a hole from the valence-band top, which frees 4.13 eV. The atoms then move, by 1.6 amu^½ Å in mass-weighted distance, and give 1.03 eV to phonons, so the emission peaks at 3.10 eV. Of that relaxation, 0.40 eV is the correction for the cell's size, mostly for the ions' polarisation beyond it. The motion and its forces are only those within the cell. By the forces that set off that motion, the phonons' mean energy is 88 meV. That makes the band 0.71 eV wide at half its height in the cold, and 0.73 eV at 300 K. The classical barrier to capture and the Huang–Rhys factor are too sensitive to the small forces that were left on the initial structure to be given. Any error in HSE06's gap passes into these energies. Stiff modes rule the phonons' mean energy, so a Huang–Rhys factor made from it would be a lower bound. This isn't the light of a transition within W's own d or f shells, which wasn't calculated. The hole is taken from its band's edge, though by this method it first traps itself in this crystal, by 0.47 eV, which would lower the zero-phonon line by as much. In our tests in GaN, this method's emission peaks were 0.15 to 0.9 eV too low.", "At a charge of −3, but for the move of the conduction-band bottom to HSE06's, electrons are bound hardly more deeply than in the perfect crystal, if at all, and may lie on the host. So that charge isn't counted. Whether a charge more negative than −1 is stable isn't known, since that turns on an energy that this method can't give.", "These numbers aren't settled, and are only for information. With the Fermi level at the valence-band top, the formation energy came out at 10.30 eV at a charge of −2 and 15.07 eV at −3. Counted from the valence-band top, the runs put the level (−1/−3) at 5.01 eV.", "O₂ is taken as no richer than at 1000 K and 1 bar, and all else is at 0 K. With the Fermi level less than 3.67 eV above the valence-band top, or less than 0.66 eV below the conduction-band bottom, its energy is below zero, so it would form until it had pushed the Fermi level back."]}, "run_times": {"this_property": ["Our DFT code, r²SCAN single point, 7 runs: from 11 s (20 atoms, 36 k-points) to 5.4 min (80 atoms, 1 k-point, spin-polarised, charged cell) on 4 vCPUs (Intel Xeon), summing to 19 min.", "Our DFT code, HSE06 single point with band energies (20 atoms, 24 k-points, bands at 3 k-points): 95 s on 16 vCPUs (Intel Xeon).", "Our DFT code, r²SCAN single point with band energies (20 atoms, 80 k-points, bands at 4 k-points): 30 s on 4 vCPUs (Intel Xeon).", "Our DFT code, r²SCAN DFPT Γ-point phonons, permittivity and Born charges with their ground state (20 atoms, 36 k-points, further k-points of its own for the field's response): 43 s on 16 vCPUs (AMD EPYC).", "pydefect, finite-size charge corrections, 24 runs: 2 to 4 s each on 4 vCPUs, summing to 56 s.", "Its runs, timed or not, include those on the perfect crystal, and any on an element, but not those behind its hull of competing phases."]}}